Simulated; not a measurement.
{"property": "how strain changes a point defect's energies", "host": "bcc Nb", "formula": "Nb", "defect": "Sb on a site of Nb", "symbol": "Sb_Nb", "method": "Plane-wave PAW DFT, in a supercell of 128 sites with 6×6×6 k-points, Methfessel–Paxton smearing of 0.2 eV and the defect's own symmetry, at 0 K and without vibrations, dispersion or spin–orbit coupling. It started on that site and was rattled and relaxed, and no other site was searched. PBEsol relaxed the atoms to 0.005 eV/Å without strain, and to 0.01 at each strain of the series. r²SCAN and RPBE each moved the atoms again, without strain. Each method has its own lattice and elastic constants, and its cutoff's middle is 390 eV in PBEsol, 450 eV in r²SCAN and 390 eV in RPBE. Each relaxed cell was searched for lower electronic states of that symmetry. A strained one starts from the unstrained structure and magnetic order, so another form may come lower under strain. Dipoles come from the stress less the perfect supercell's, averaged over the defect's own symmetry.", "known_error": "On about 4×4×4 k-points the main method (PBEsol, or RPBE in Fe, Co and Ni) missed 63 measured volumes of solutes and vacancies in elemental metals by just over 25% of their mean size on average, with every clear sign right, which narrowly fails a mark that was set beforehand. It was worst in iron and for both vacancies that were checked, whose contractions came out about twice the measured ones. No compound was checked. The series' departures from straight lines depend on the k-mesh, and are unsure.", "definitions": "Strain and stress are positive in tension. The conventional cell's a lies along x and its b in the plane of x and y, and tensors are listed as xx, yy, zz, yz, xz and xy. The elastic dipole is minus the formation energy's slope in the strain, with the atoms' chemical potentials fixed. The relaxation volume is that energy's slope in the pressure, where 1 Å³ is 6.24 meV/GPa. It's the crystal's change of volume at a fixed number of sites. An atom's listed neighbours are only its nearest, and may leave out bonds that are over about a tenth longer. Under biaxial strain the crystal is a film on the named plane with a free face, and under uniaxial stress a bar along the named direction with free sides, both by linear elasticity.", "notes": ["PBEsol's C44 for niobium is about half the measured one."], "host_crystal": {"space_group": "Im-3m", "a_b_c_Å": {"PBEsol": [3.271, 3.271, 3.271], "r²SCAN": [3.303, 3.303, 3.303], "RPBE": [3.329, 3.329, 3.329]}, "volume_per_atom_Å3": {"PBEsol": 17.51, "r²SCAN": 18.02, "RPBE": 18.45}, "bulk_modulus_GPa": {"PBEsol": 182, "r²SCAN": 175, "RPBE": 163}, "elastic_constants_in_PBEsol_GPa": {"C11": 265, "C12": 141, "C44": 15}}, "structure_in_PBEsol": {"point_group_within_0.04_Å": "m-3m", "in_words": "One Sb has 8 Nb at 2.90 Å and 6 Nb at 3.25 Å, and lies on a site of Nb, which in the perfect crystal has 8 neighbours at a mean 2.83 Å.", "nearest_atoms_Å": ["Sb 0.00 0.00 0.00", "Nb 1.68 1.68 -1.68", "Nb -1.68 -1.68 -1.68", "Nb -1.68 -1.68 1.68", "Nb -1.68 1.68 -1.68", "Nb 1.68 1.68 1.68", "Nb 1.68 -1.68 -1.68", "Nb 1.68 -1.68 1.68", "Nb -1.68 1.68 1.68", "Nb 3.25 0.00 0.00", "Nb -3.25 0.00 0.00", "Nb 0.00 3.25 0.00", "Nb 0.00 0.00 3.25", "Nb 0.00 -3.25 0.00", "Nb 0.00 0.00 -3.25"]}, "Bader_charges_and_volumes_in_PBEsol": "Sb -0.88 e and 22.5 Å³", "elastic_dipole_eV": {"PBEsol": [2.7, 2.7, 2.7, 0.0, 0.0, 0.0], "r²SCAN": [2.7, 2.7, 2.7, 0.0, 0.0, 0.0], "RPBE": [2.6, 2.6, 2.6, 0.0, 0.0, 0.0]}, "relaxation_volume_Å3": {"PBEsol": 2.4, "r²SCAN": 2.5, "RPBE": 2.6}, "slopes_of_the_formation_energy": {"meV_per_%_of_biaxial_strain": {"(1 1 0)": {"PBEsol": -13, "r²SCAN": -13, "RPBE": -14}}, "meV_per_%_of_strain_under_uniaxial_stress": {"[1 0 0]": {"PBEsol": -8, "r²SCAN": -8, "RPBE": -8}}}, "agreement_of_the_methods": "Each of the defect's volumes and slopes has 3 methods. Of the 3 that aren't close to zero, they agree on every sign, and their range is a median 8% of the largest size.", "series_in_PBEsol": {"hydrostatic_pressure": {"volume_change_%": [-1.5, 0.0, 1.5], "pressure_GPa": [2.82, 0.0, -2.65], "defect": {"change_in_formation_energy_meV": [41, 0, -40], "mean_distance_from_Sb_to_its_14_nearest_Nb_Å": [3.034, 3.053, 3.071]}}, "biaxial_strain_on_(1 1 0)": {"strain_%": [-2.0, -1.0, 0.0, 1.0, 2.0], "stress_GPa": [-2.98, -1.47, 0.0, 1.09, 1.8], "volume_change_per_unit_strain": 0.49, "defect": {"change_in_formation_energy_meV": [49, 16, 0, -13, 5], "mean_distance_from_Sb_to_its_14_nearest_Nb_Å": [3.04, 3.046, 3.053, 3.058, 3.063]}}, "uniaxial_stress_along_[1 0 0]": {"strain_%": [-1.0, 0.0, 1.0], "stress_GPa": [-1.64, 0.0, 1.69], "volume_change_per_unit_strain": 0.3, "defect": {"change_in_formation_energy_meV": [7, 0, -10], "mean_distance_from_Sb_to_its_14_nearest_Nb_Å": [3.049, 3.053, 3.056]}}}, "run_times": ["PBEsol relaxation, in the DFT code (128 atoms): 129 s on 32 vCPUs (AMD EPYC 9755).", "PBEsol relaxation and search for lower states of the perfect supercell, in the DFT code (128 atoms): 96 s on 32 vCPUs (AMD EPYC).", "PBEsol relaxation and search for lower states, in the DFT code (128 atoms): 471 s on 32 vCPUs (AMD EPYC 9755).", "PBEsol relaxations and searches for lower states under strain of the perfect supercell, in the DFT code, 3 runs (128 atoms): 195 to 1,196 s each on 32 vCPUs (AMD EPYC).", "PBEsol relaxations and searches for lower states under strain, in the DFT code, 3 runs (128 atoms): 562 to 3,393 s each on 32 vCPUs (Intel Xeon).", "r²SCAN relaxation and search for lower states of the perfect supercell, in the DFT code (128 atoms): 121 s on 32 vCPUs (AMD EPYC).", "r²SCAN relaxation and search for lower states, in the DFT code (128 atoms): 773 s on 32 vCPUs (Intel Xeon).", "RPBE relaxation and search for lower states of the perfect supercell, in the DFT code (128 atoms): 129 s on 32 vCPUs (AMD EPYC).", "RPBE relaxation and search for lower states, in the DFT code (128 atoms): 656 s on 32 vCPUs (Intel Xeon)."]}